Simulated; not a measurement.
{"formula": "Ba3H5Cl", "space_group": "Cmcm", "property": "spin–orbit splittings at the band edges", "method": {"name": "r²SCAN with spin–orbit coupling", "program": "dft", "known_error": "In our tests on 11 semiconductors with no atom heavier than tellurium, r²SCAN's split-off energies were typically 5% under the measured ones (in Carrier and Wei, arXiv:cond-mat/0403409), while its gaps are usually too narrow, and its spin splittings have had only one test against measurement (Sakano et al., arXiv:1205.3005)."}, "notes": ["The bands, and so the gap, were made self-consistent with spin–orbit coupling, with no atom moved.", "The crystal has an inversion, which with time reversal keeps every level twofold, so no band's spins are split.", "Coordinates of k are in the reciprocal axes of the conventional cell.", "The remaining notes are on the crystal's structure and ground state.", "The gap in r²SCAN is typically 20 to 30% too narrow, by our tests."], "values": {"r²SCAN_gap_without_the_coupling_eV": 2.88, "r²SCAN_gap_with_the_coupling_eV": 2.88, "valence_top_at": "zone-boundary point k = (0, 1, 0)", "conduction_bottom_at": "Γ", "valence_spin_splitting_meV": 0, "valence_spin_splitting_coefficient_α_eV_Å": 0, "conduction_spin_splitting_meV": 0, "conduction_spin_splitting_coefficient_α_eV_Å": 0}, "structure": {"cell": {"a": 4.307, "b": 14.401, "c": 12.18}, "sites": [["Ba", "4c", 0, 0.0841, 0.25], ["Ba", "8f", 0, 0.3765, 0.0477], ["H", "4a", 0, 0, 0], ["H", "8f", 0, 0.1926, 0.0677], ["H", "8f", 0, 0.458, 0.6406], ["Cl", "4c", 0, 0.8532, 0.25]], "relaxed_in": "r²SCAN", "starting_structure": "a calculated one from the Alexandria database"}, "ground_state": {"method": "r²SCAN", "program": "dft", "energy_above_hull_meV_per_atom": 30, "magnetic_order": "none"}, "notes_on_the_results": {"notes": ["Without the coupling, neither edge is a threefold level that lies clear of the other bands, so no split-off energy is given."]}, "run_times": {"this_property": ["r²SCAN+SOC single point with band energies (18 atoms, 24 k-points, with a search for the band edges over many further k-points): 17 s on 16 vCPUs (Intel Xeon)."]}}